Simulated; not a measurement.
{"formula": "Ba2Zn4GaAl3", "space_group": "P-4m2", "property": "plasma frequency and Fermi velocity", "method": {"name": "r²SCAN", "program": "The DFT code and BoltzTraP2 26.3.1", "known_error": "In our tests on 28 metals, its plasma frequencies missed the measured ones by 13% in the median and were mostly too high, most of all in the magnets Fe and FeSn, at 1.7 and 2.6 times the measured."}, "notes": ["BoltzTraP2 interpolated the bands from 1518 irreducible k-points. The sums over the Fermi surface are at 300 K, without spin–orbit coupling. The plasma frequency is Drude's, unscreened. All electrons are taken to have one mean free path λ, which isn't calculated. Correlations that make electrons heavier are left out."], "values": {"plasma_frequency_eV": 5.19, "rms_fermi_velocity_1e5_m_per_s": 7.36, "resistivity_times_mean_free_path_1e-16_ohm_m2": 13.9, "lowest_plasma_frequency_eV": 4.44, "highest_plasma_frequency_eV": 5.53, "resistivity_times_mean_free_path_along_best_axis_1e-16_ohm_m2": 12.1, "resistivity_times_mean_free_path_along_worst_axis_1e-16_ohm_m2": 19.7}, "structure": {"cell": {"a": 4.494, "c": 11.103}, "sites": [["Ba", "2g", 0, 0.5, 0.2498], ["Zn", "1a", 0, 0, 0], ["Zn", "1b", 0.5, 0.5, 0], ["Zn", "2g", 0, 0.5, 0.6299], ["Ga", "1c", 0.5, 0.5, 0.5], ["Al", "1d", 0, 0, 0.5], ["Al", "2g", 0, 0.5, 0.8761]], "relaxed_in": "r²SCAN", "starting_structure": "a calculated one from the Alexandria database"}, "ground_state": {"method": "r²SCAN", "program": "dft", "energy_above_hull_meV_per_atom": 59, "magnetic_order": "none"}, "notes_on_the_results": {"notes": ["The plasma frequency is 5.53 eV in the ab plane and 4.44 along c, with a root mean square of 5.19. On their own k-mesh, these sums have 0.43 states per eV and atom at the Fermi level.", "The resistivity times λ is 12.1 × 10⁻¹⁶ Ω m² in the ab plane and 19.7 along c, with a harmonic mean of 13.9."]}, "run_times": {"this_property": ["r²SCAN single point with band energies (10 atoms, 196 k-points, bands at 50 k-points): 20 s on 4 vCPUs (AMD EPYC).", "r²SCAN single point with band energies, 8 runs (10 atoms, 196 k-points): from 10 s (bands at 105 k-points) to 44 s (bands at 1,518 k-points) on 16 vCPUs (AMD EPYC), summing to 2.7 min.", "BoltzTraP2, band interpolation and Boltzmann transport, 5 runs (10 atoms, 6 bands): from 8 s (50 irreducible k-points) to 28 s (1,518 irreducible k-points) on 4 vCPUs (AMD EPYC), summing to 66 s.", "Together these used 48 vCPU-minutes."]}}